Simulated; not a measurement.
{"formula": "Ca4P6O19", "space_group": "P-1", "property": "orbital make-up of the electronic states", "method": {"name": "r²SCAN, with Löwdin's projections of the states", "program": "our DFT code", "known_error": "In our tests on 61 crystals, our DFT code and VASP agreed within 0.05 eV on a centre and 1 point on a share nine times in ten, but another choice of orbitals often changes a share by 10 to 60% of itself, and typically moves a centre by 0.1 eV, or by 0.3 for an early metal's d and 0.7 for a metal's p."}, "notes": ["Our DFT code projects the states on free atoms' orbitals, made orthogonal by Löwdin's method, and our own script averages over energy, so counts and shares are approximate.", "A shell's centre is the mean energy of the middle 80% of its filled states, over all its element's atoms, and its marks are the means around their 10% and 90% points. Its count includes its share of the bonds, so a formally empty shell has one too.", "What a shell has below the lowest energy that is counted, as in the 2s bands of N, O and F, is left out, so its count can be short.", "Energies are from the valence-band top, and states are counted down to −12 eV. A shell may have gaps between its marks, so its centre is a mean and needn't be a level. Weight in a distant band can pull a mark far out, and the centre too.", "The shares of the highest filled and the lowest empty state are means over any states that are degenerate with them. Those within 0.3 eV can differ, since a flatter band nearby can outweigh that state.", "The empty d shell of Ca is projected on for the shares, and not for the counts.", "The d shell of Ca is wide enough to take in part of the neighbours' states, so its weight in the filled states can be too high.", "The remaining notes are on the crystal's structure and ground state.", "The gap in r²SCAN is typically 20 to 30% too narrow, by our tests."], "caution": "Some of these results are doubtful; see the notes after them.", "structure": {"cell": {"a": 6.872, "b": 9.173, "c": 12.82, "alpha": 109.59, "beta": 99.91, "gamma": 91.63}, "sites": [["Ca", "2i", 0.0264, 0.1837, 0.1478], ["Ca", "2i", 0.0986, 0.6484, 0.3338], ["Ca", "2i", 0.1878, 0.0094, 0.6348], ["Ca", "2i", 0.3537, 0.8716, 0.1223], ["P", "2i", 0.125, 0.1875, 0.88], ["P", "2i", 0.2049, 0.6307, 0.6212], ["P", "2i", 0.2728, 0.0526, 0.3754], ["P", "2i", 0.2857, 0.4621, 0.0923], ["P", "2i", 0.3733, 0.3314, 0.5833], ["P", "2i", 0.465, 0.759, 0.8496], ["O", "2i", 0.0023, 0.1172, 0.9436], ["O", "2i", 0.0061, 0.7753, 0.2126], ["O", "2i", 0.0496, 0.5941, 0.6795], ["O", "2i", 0.1113, 0.0958, 0.2973], ["O", "2i", 0.1286, 0.4324, 0.1523], ["O", "2i", 0.1601, 0.7245, 0.5462], ["O", "2i", 0.1792, 0.9681, 0.4417], ["O", "2i", 0.2197, 0.2677, 0.6307], ["O", "2i", 0.2404, 0.35, 0.9652], ["O", "2i", 0.2891, 0.0892, 0.8369], ["O", "2i", 0.2887, 0.477, 0.5504], ["O", "2i", 0.3066, 0.8138, 0.9163], ["O", "2i", 0.3355, 0.6204, 0.0943], ["O", "2i", 0.3502, 0.1336, 0.1202], ["O", "2i", 0.3892, 0.2156, 0.4635], ["O", "2i", 0.3902, 0.7255, 0.7181], ["O", "2i", 0.4241, 0.6185, 0.3492], ["O", "2i", 0.4378, 0.9725, 0.3201], ["O", "2i", 0.4901, 0.4047, 0.1422]], "relaxed_in": "r²SCAN", "starting_structure": "a calculated one from the Materials Project"}, "values": {"filled_shells": {"P 3p": {"electrons_per_atom": 1.1, "centre_eV": -5.49, "lower_mark_eV": -9.8, "upper_mark_eV": -2.2}, "O 2p": {"electrons_per_atom": 5.1, "centre_eV": -2.75, "lower_mark_eV": -6.6, "upper_mark_eV": -0.5}}, "shares_within_0.3_eV_of_the_valence_band_top_percent": {"O 2p": 96, "Ca 3d": 2, "the rest": 1}, "shares_within_0.3_eV_of_the_conduction_band_bottom_percent": {"O 2p": 4, "Ca 3d": 3, "P 3p": 1, "the rest": 92}, "shares_of_the_highest_filled_state_percent": {"O 2p": 97, "Ca 3d": 1, "the rest": 1}, "shares_of_the_lowest_empty_state_percent": {"O 2p": 3, "Ca 3d": 2, "P 3p": 1, "the rest": 94}}, "ground_state": {"method": "r²SCAN", "program": "our DFT code", "energy_above_hull_meV_per_atom": 1, "magnetic_order": "none"}, "notes_on_the_results": {"notes": ["The rest of the states lies in shells that aren't named, such as most elements' outer s, or in no orbital, as between the atoms. At the conduction-band bottom it is so large that the named shells are a poor description. Most metals' empty p shells aren't projected on, so their neighbours' counts and shares take in part of that weight."]}, "run_times": {"this_property": ["Our DFT code, r²SCAN single point with density of states, 2 runs (58 atoms, 36 k-points, 315-point k-mesh for the density of states): 4.8 to 5.1 min each on 16 vCPUs (AMD EPYC).", "Of these, the runs added for the analysis of the shells (methods run: r²SCAN) used 82 vCPU-minutes.", "Of these, the runs added for the analysis of the band edges (methods run: r²SCAN) used 77 vCPU-minutes.", "A calculation may also rest on runs that weren't added for it."]}}